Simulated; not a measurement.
{"formula": "PtBeSi", "space_group": "Pnma", "property": "orbital make-up of the electronic states", "method": {"name": "r²SCAN, with Löwdin's projections of the states", "program": "our DFT code", "known_error": "In our tests on 61 crystals, our DFT code and VASP agreed within 0.05 eV on a centre and 1 point on a share nine times in ten, but another choice of orbitals often changes a share by 10 to 60% of itself, and typically moves a centre by 0.1 eV, or by 0.3 for an early metal's d and 0.7 for a metal's p."}, "notes": ["Our DFT code projects the states on free atoms' orbitals, made orthogonal by Löwdin's method, and our own script averages over energy, so counts and shares are approximate.", "A shell's centre is the mean energy of the middle 80% of its filled states, over all its element's atoms, and its marks are the means around their 10% and 90% points. Its count includes its share of the bonds, so a formally empty shell has one too.", "Energies are from the Fermi level, and states are counted down to −12 eV, or −17 for Si 3p. A shell may have gaps between its marks, so its centre is a mean and needn't be a level. Weight in a distant band can pull a mark far out, and the centre too.", "Densities of states are of both spins, and are converged to about 5%, except beside narrow peaks and in dips. Those at the Fermi level are averaged over about 0.1 eV, so beside a steep edge they take in its tail.", "These states are calculated without spin–orbit coupling, which would split Pt 5d."], "caution": "Some of these results are doubtful; see the notes after them.", "structure": {"cell": {"a": 8.155, "b": 3.873, "c": 5.019}, "sites": [["Pt", "4c", 0.0874, 0.25, 0.1784], ["Be", "4c", 0.3173, 0.25, 0.4421], ["Si", "4c", 0.3713, 0.25, 0.9703]], "relaxed_in": "r²SCAN", "starting_structure": "a calculated one from the Alexandria database"}, "values": {"filled_shells": {"Pt 5d": {"electrons_per_atom": 8.8, "centre_eV": -5.51, "lower_mark_eV": -7.5, "upper_mark_eV": -3.4}, "Si 3p": {"electrons_per_atom": 2.6, "centre_eV": -5.16, "lower_mark_eV": -8.9, "upper_mark_eV": -1.4}}, "states_at_the_fermi_level_per_eV_per_atom": 0.16, "mean_states_per_eV_per_atom_in_ranges_from_the_fermi_level": {"−1.5 to 0 eV": 0.17, "−0.3 to 0 eV": 0.13, "0 to 0.3 eV": 0.2, "0 to 1.5 eV": 0.29}, "shares_at_the_fermi_level_percent": {"Pt 5d": 27, "Si 3p": 25, "the rest": 48}, "states_at_the_fermi_level_per_eV_per_atom_of_its_element": {"Pt 5d": 0.13, "Si 3p": 0.12}}, "ground_state": {"method": "r²SCAN", "program": "our DFT code", "energy_above_hull_meV_per_atom": 21, "magnetic_order": "none"}, "notes_on_the_results": {"notes": ["Within 1.5 eV of the Fermi level the density of states, per eV and atom and averaged over about 0.1 eV, is highest (0.42) at +0.50 eV. Within 1.5 eV of the Fermi level it is lowest (0.11) at −0.35 eV.", "The rest of the states lies in shells that aren't named, such as most elements' outer s, or in no orbital, as between the atoms. At the Fermi level it is so large that the named shells are a poor description. Most metals' empty p shells aren't projected on, so their neighbours' counts and shares take in part of that weight."]}, "run_times": {"this_property": ["Our DFT code, r²SCAN single point with density of states (12 atoms, 315 k-points, 1,768-point k-mesh for the density of states): 44 s on 16 vCPUs (Intel Xeon)."]}}